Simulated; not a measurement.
{"formula": "Ca2Ni2Sn3", "space_group": "C2/m", "property": "relaxed structure and formation energy", "method": {"name": "r²SCAN", "program": "dft", "known_error": "On alloys and other crystals with few anions or none in our tests, it missed measured formation enthalpies by 0.05 eV per atom and volumes by 1.5% on average. Its competing phases and elements may have used any of our builds. Put on one zero, their energies agreed within 0.13 meV per atom in nine of ten, but about one magnetic run in fifty ended in another state."}, "notes": ["A learned potential took the relaxation's first steps, and DFT finished it. No distortion of lower symmetry was looked for, except any that an order of spins or orbitals brings, so the crystal may be unstable against one.", "The values with spin–orbit coupling rest on a further run, with no atom moved. All the others leave it out.", "The hull is built from a list of measured and predicted phases of these elements, in the same method. Most of those were relaxed by a learned potential and then loosely by DFT, which in a few left the potential's cell as it was.", "In our tests the cohesive energies of 22 transition metals missed by 0.4 eV per atom on average, and a compound carries its elements' errors in proportion.", "The states at the Fermi level are averaged over about 0.1 eV.", "A label such as Sn1 counts that element's sites, in the structure's order.", "The formation energy is relative to fcc Ca, ferromagnetic fcc Ni and grey Sn.", "Our list of phases has no other structure of this formula, so none was compared.", "r²SCAN puts grey tin, the reference for Sn, about 0.1 eV per atom too far below white tin, the metal (against the real difference in Mehl et al., arXiv:2010.07168). So a metal's formation energy can be about 0.1 eV too high for each Sn atom, as our fit to measured intermetallics also finds, with a wide scatter. That changes its energy above the hull only where elemental Sn is a competing phase."], "values": {"formation_energy_eV_per_atom": -0.417, "energy_above_hull_meV_per_atom": 94, "cohesive_energy_eV_per_atom": 3.74, "band_gap_eV": 0.0, "states_at_fermi_level_per_eV_per_atom": 0.46, "unenhanced_sommerfeld_coefficient_mJ_per_K2_per_mol_of_atoms": 1.08, "density_g_per_cm3": 6.12, "volume_Å3_per_atom": 21.46, "magnetic_order": "none", "formation_energy_with_spin_orbit_eV_per_atom": -0.416, "band_gap_with_spin_orbit_eV": 0.0, "states_at_fermi_level_with_spin_orbit_per_eV_per_atom": 0.46, "dimensions_of_bonding": 3, "is_polar": false, "nearest_neighbours_Å": {"Ni–Sn": 2.6, "Ca–Ni": 2.98}, "neighbours": {"Ca": "4 Ni (1 at 2.98, 2 at 3.26 and 1 at 3.31 Å), 8 Sn at 3.19 to 3.65 Å and 2 Ca at 3.57 Å", "Ni": "5 Sn (1 at 2.60, 2 at 2.64 and 2 at 2.70 Å), 4 Ca (1 at 2.98, 2 at 3.26 and 1 at 3.31 Å) and 1 Ni at 3.22 Å", "Sn1": "4 Ni at 2.64 Å, 2 Sn at 2.99 Å and 6 Ca (4 at 3.41 and 2 at 3.45 Å)", "Sn2": "3 Ni (1 at 2.60 and 2 at 2.70 Å), 4 Sn (1 at 2.99, 2 at 3.15 and 1 at 3.24 Å) and 5 Ca (2 at 3.19, 2 at 3.43 and 1 at 3.65 Å)"}, "lowest_mixture_of_other_formulas": [{"formula": "CaSn", "space_group": "Cmcm", "share_of_atoms": 0.514, "formation_energy_eV_per_atom": -0.75, "structure_is_from": "the Materials Project"}, {"formula": "Ni3Sn2", "space_group": "Pnma", "share_of_atoms": 0.286, "formation_energy_eV_per_atom": -0.215, "structure_is_from": "the Materials Project"}, {"formula": "CaNi4Sn2", "space_group": "I4/mcm", "share_of_atoms": 0.2, "formation_energy_eV_per_atom": -0.316, "structure_is_from": "the Materials Project"}], "energy_above_that_mixture_meV_per_atom": 94}, "structure": {"cell": {"a": 10.947, "b": 4.174, "c": 7.412, "beta": 117.49}, "sites": [["Ca", "4i", 0.3542, 0, 0.211], ["Ni", "4i", 0.3699, 0, 0.7762], ["Sn", "2a", 0, 0, 0], ["Sn", "4i", 0.1313, 0, 0.4549]], "relaxed_in": "r²SCAN", "before_relaxation": {"source": "a calculated one from the Alexandria database", "space_group": "C2/m", "cell": {"a": 10.96, "b": 4.222, "c": 7.472, "beta": 117.01}, "sites": [["Ca", "4i", 0.3536, 0, 0.21], ["Ni", "4i", 0.369, 0, 0.7778], ["Sn", "2a", 0, 0, 0], ["Sn", "4i", 0.1307, 0, 0.4551]]}}, "notes_on_the_results": {"notes": ["No lower state came from starting with parallel or opposed spins."]}, "run_times": {"relaxation_and_ground_state": ["The learned potential PET-OMat, first guess at the structure, which DFT may not use (7 atoms): 8 s on 4 vCPUs (AMD EPYC).", "r²SCAN single point, 8 runs (7 atoms): from 12 s (240 k-points, light settings) to 31 s (240 k-points, spin-polarised, light settings) on 4 vCPUs (AMD EPYC), summing to 2.4 min.", "r²SCAN single point, 5 runs: from 9 s (7 atoms, 672 k-points) to 23 s (14 atoms, 120 k-points, spin-polarised, light settings) on 16 vCPUs (AMD EPYC), summing to 71 s.", "r²SCAN relaxation, 2 runs (7 atoms): 10 s (240 k-points, 6 steps) and 17 s (672 k-points, 4 steps) on 16 vCPUs (AMD EPYC).", "r²SCAN single point with band energies (7 atoms, 288 k-points, bands at 386 k-points): 8 s on 16 vCPUs (AMD EPYC).", "r²SCAN single point with density of states (7 atoms, 135 k-points, 1,080-point k-mesh for the density of states): 13 s on 16 vCPUs (AMD EPYC).", "r²SCAN+SOC single point with density of states (7 atoms, 135 k-points, 1,080-point k-mesh for the density of states): 28 s on 16 vCPUs (AMD EPYC).", "Together these used 49 vCPU-minutes."]}}